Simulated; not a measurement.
{"formula": "FeCo2", "space_group": "C2/m", "property": "band gap", "method": {"name": "HSE06, without phonons or spin–orbit coupling", "program": "dft", "known_error": "In our tests HSE06 closed several narrow gaps, of up to 0.3 eV, and an optical one of 0.75 eV. A zero can also be false where the real crystal has a lower symmetry."}, "notes": ["The remaining notes are on the crystal's structure and ground state.", "r²SCAN puts the magnetic metals Cr, Fe and Co too low in energy beside many of their compounds, so one that has been made can seem unstable, most of all where that element is among its competing phases.", "r²SCAN can give a metal moments that are too large, or that the real one lacks, and can choose the wrong order."], "caution": "The crystal's structure or ground state is in some doubt; see the notes after the results.", "values": {"band_gap_eV": 0.0}, "structure": {"cell": {"a": 8.487, "b": 3.982, "c": 4.897, "beta": 125.28}, "sites": [["Fe", "4i", 0.1691, 0, 0.0868], ["Co", "4i", 0.1661, 0, 0.5833], ["Co", "4i", 0.4981, 0, 0.2482]], "relaxed_in": "r²SCAN", "starting_structure": "a calculated one from the Alexandria database"}, "ground_state": {"method": "r²SCAN", "program": "dft", "energy_above_hull_meV_per_atom": 27, "band_gap_eV": 0.0, "magnetic_order": "ferromagnetic"}, "notes_on_the_results": {"notes": ["Neither spin has a gap at the Fermi level in HSE06.", "The remaining notes are on the crystal's structure and ground state.", "Another structure of this formula, one from Alexandria in space group P4/mmm, lies 16 meV per atom below the crystal."]}, "run_times": {"this_property": ["HSE06 single point with band energies (6 atoms, 288 k-points, bands at 14 k-points, spin-polarised): 42 s on 16 vCPUs (AMD EPYC).", "HSE06 single point (6 atoms, 288 k-points, spin-polarised): 41 s on 16 vCPUs (AMD EPYC).", "Together these used 22 vCPU-minutes."]}}